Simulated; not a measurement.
{"material": "amorphous SiO₂/largely crystalline HfO₂ with an oxide layer of 50% Ge and 50% Sr, at 3.6×10¹⁴ cations/cm²", "family": "thinner and thicker dipole layers between amorphous silica and largely crystalline hafnia", "design": {"dopant": "Sr", "codopant": "Ge", "share": 50, "cations": 4}, "added_cations_1e14_per_cm2": {"Ge": 1.81, "Sr": 1.81}, "method": "Learned potentials made this structure. NEP89 quenched the two films, and PET-MAD relaxed them, and then, with every mass set to 25 u, melted the middle of the stack at 5000 K, held it at 3200 K for 4.5 ps, cooled it to 1400 K in 9 ps and then to 100 K, and relaxed it. r²SCAN at 500 eV (PAW, Γ point, dipole correction) then relaxed it for up to 12 steps, towards 0.12 eV/Å. Atoms tagged 0 stayed where the potentials put them, and those tagged 2 moved as one body. The undoped stacks' and crystalline oxides' values were calculated beforehand in the DFT code, with the same PAW files. A threshold shift is the vacuum step of a blank, which is the same stack with a layer of HfO₂, less this stack's. The blank's layer has as many cations as this one. What HSE06 adds to the blank is taken from a blank with eight. No cell was tested for whether bonds still join the silica to the hafnia.", "check_against_measurements": "At this dose the method failed its check. With La, Al and Y, mean shifts from the blank were 0.165 V off, where predicting no shift gives 0.166, though the three came out in the measured order. From the stack with no layer, which wasn't the check's zero, they were 0.05 V off. The measured values were interpolated or scaled from other doses, and the other elements and quantities are unchecked at this one. No measured shift was compared for Ge. Measured with Sr alone, in other stacks: the most negative of five caps of unknown dose (Kirsch et al., Applied Physics Letters, 2008), whose shifts were 0.25 to 0.6 V in size (Sivasubramani et al., VLSI Symposium 2007).", "limits": "There is no silicon channel, gate metal or fixed charge, and the layer was put at the interface by hand. The potentials have no explicit long-range electrostatics. PET-MAD's energies favour large dipoles more than r²SCAN's do, so it probably exaggerates differences between layers. The slab's free faces can set its gap. The melt's height is fixed by an assumed volume for each oxide, which the added thickness mostly repeats.", "note": "This is one small glass. Its step scatters from glass to glass by 0.6 to 1.2 V, depending on the layer, so only the mean of many is a prediction. A state's shares are as the DFT code divides it among the atoms, and another division would give other shares.", "zero_of_the_shifts": "The blank only adds HfO₂ to HfO₂, which should shift nothing, yet its vacuum step lies 0.21 ± 0.05 V from that of the stack with no layer, for an unknown cause. So the zero of these shifts is unsure by about that much, and those from the blank were mostly more negative than the measured ones.", "threshold_shift_of_all_cells_V": {"mean": -0.44, "standard_error": 0.072, "cells": 128, "mean_from_the_stack_with_no_layer": -0.226}, "r2SCAN": {"vacuum_step_hafnia_less_silica_eV": -1.806, "slab_gap_eV": 3.366, "highest_filled_state_shares": {"Si": 0.04, "O": 0.94, "Hf": 0.0, "Sr": 0.02, "Ge": 0.0}, "lowest_empty_state_shares": {"Si": 0.04, "O": 0.53, "Hf": 0.12, "Sr": 0.0, "Ge": 0.31}, "threshold_shift_V": 0.114, "largest_force_left_eV_per_angstrom": 0.107, "dopants": {"Ge": {"effective_coordination_number": 4.02, "oxygen_bond_angstrom": 1.767, "share_of_its_oxygens_on_Si": 0.5, "share_of_its_oxygens_on_Hf": 0.5}, "Sr": {"effective_coordination_number": 6.72, "oxygen_bond_angstrom": 2.545, "share_of_its_oxygens_on_Si": 0.69, "share_of_its_oxygens_on_Hf": 0.62}}, "Si_O_Si_bridges": 43, "oxygens_on_one_Si": 11, "O_O_bonds": 0}, "structure_from_the_learned_potentials": {"cell_angstrom": [10.5, 10.5, 28.0], "elements": "Si Si O O O Si O Si Si O O Si O O Si O O O O O O Si O O Si Si Si Si O O O Si O O O O Si O Si O O O O O Si O O O Si O O Si O Si O O Si O O O Si O Si O O O O O Si O Si O Hf O Hf O O O O O O O O O Hf Hf Hf Hf O O O O O O O Hf Hf Hf O O O O O Hf Hf O O O O Hf O Hf O O O Hf O Hf Hf O Hf O O Hf O O O O Hf Hf Hf O Hf O O O O O Hf O Hf O O O O O Sr O O Ge Sr O Ge O", "tags": "1101001110111000010010110100001001100010000000110111110001011111001110111111111111212121212221121122212222212222121221221212122121211121211112221111111111", "positions_angstrom": [[9.642, 6.38, 12.151], [5.699, 7.51, 9.744], [6.332, 1.3, 5.44], [5.149, 2.999, 13.452], [5.314, 8.679, 8.648], [4.929, 1.329, 6.294], [3.509, 1.93, 11.751], [8.443, 3.581, 10.795], [3.361, 9.479, 13.808], [9.841, 3.925, 7.167], [5.937, 0.358, 18.455], [8.065, 1.838, 15.514], [1.101, 3.223, 11.714], [1.359, 10.039, 5.687], [8.41, 9.022, 7.634], [3.289, 8.158, 5.867], [5.456, 6.79, 6.663], [9.373, 2.221, 10.888], [3.045, 9.826, 7.88], [9.927, 9.384, 7.205], [4.464, 6.588, 10.257], [8.284, 3.799, 7.629], [1.463, 0.894, 10.513], [0.062, 0.248, 12.74], [10.483, 0.13, 6.332], [9.752, 9.426, 13.021], [7.74, 1.018, 6.214], [6.879, 6.454, 7.358], [4.402, 2.863, 6.374], [0.426, 1.409, 7.202], [2.226, 9.523, 14.964], [3.821, 6.833, 6.646], [3.861, 0.31, 5.604], [7.224, 1.702, 14.138], [9.056, 4.836, 11.603], [8.003, 7.577, 7.029], [0.567, 2.962, 7.593], [3.082, 6.84, 8.124], [0.472, 2.188, 10.619], [7.867, 2.301, 7.201], [8.279, 9.181, 9.226], [9.19, 0.723, 5.461], [6.716, 6.516, 8.977], [3.444, 5.372, 6.02], [4.472, 10.071, 8.653], [1.948, 3.514, 7.019], [2.721, 2.911, 18.72], [4.03, 10.499, 10.142], [2.856, 9.693, 6.249], [9.001, 6.331, 13.796], [7.105, 3.048, 11.632], [3.409, 5.783, 9.314], [6.486, 8.218, 10.943], [6.748, 2.969, 13.192], [8.104, 3.951, 9.221], [0.556, 2.949, 9.211], [3.469, 4.04, 6.969], [10.398, 7.955, 12.636], [7.447, 10.14, 6.996], [5.93, 8.017, 18.902], [3.615, 2.953, 12.964], [3.778, 7.921, 13.739], [1.737, 4.714, 11.699], [0.725, 5.754, 12.39], [3.98, 4.497, 8.474], [5.157, 0.792, 7.827], [2.191, 5.298, 10.257], [8.414, 9.485, 12.034], [2.906, 0.536, 11.17], [7.414, 4.981, 6.933], [8.087, 8.552, 10.757], [8.898, 7.15, 10.889], [6.058, 4.126, 17.318], [7.322, 4.2, 14.003], [7.652, 1.243, 18.466], [2.405, 5.648, 18.482], [0.69, 8.06, 16.907], [9.346, 5.539, 18.531], [0.721, 0.114, 16.848], [0.554, 5.342, 16.729], [4.426, 5.262, 16.929], [9.468, 2.804, 18.775], [2.473, 9.777, 22.551], [6.188, 5.57, 18.621], [2.471, 3.093, 21.026], [2.388, 4.357, 16.994], [5.971, 8.342, 21.031], [9.418, 9.342, 16.772], [4.221, 6.938, 20.545], [5.886, 2.894, 18.881], [9.473, 9.773, 22.556], [7.721, 9.46, 20.739], [2.471, 1.717, 22.498], [9.494, 8.086, 18.91], [2.669, 5.383, 15.198], [4.223, 0.428, 22.123], [2.353, 9.367, 17.167], [9.593, 3.986, 17.122], [2.472, 6.967, 22.501], [0.722, 9.46, 20.736], [0.724, 6.939, 20.544], [4.687, 2.627, 16.466], [0.721, 4.21, 20.733], [5.972, 3.094, 21.026], [7.723, 0.426, 22.124], [2.469, 4.525, 22.552], [7.72, 6.94, 20.545], [3.656, 0.427, 16.666], [4.22, 1.689, 20.542], [7.722, 5.677, 22.124], [0.724, 1.688, 20.54], [9.472, 3.093, 21.025], [7.473, 2.673, 16.859], [5.973, 4.522, 22.555], [9.385, 0.225, 18.528], [4.221, 5.677, 22.127], [7.723, 1.689, 20.541], [7.744, 6.936, 18.411], [0.722, 5.676, 22.124], [9.472, 6.964, 22.499], [0.708, 1.391, 18.427], [4.222, 4.211, 20.738], [3.871, 7.86, 16.685], [9.472, 8.343, 21.03], [7.852, 5.184, 16.419], [4.225, 9.463, 20.734], [9.472, 1.713, 22.494], [8.031, 7.948, 16.75], [2.473, 8.343, 21.029], [4.205, 1.416, 18.457], [0.723, 0.428, 22.122], [6.135, 6.518, 14.766], [4.312, 6.838, 18.468], [0.903, 2.86, 16.972], [5.971, 9.771, 22.56], [2.935, 2.318, 14.358], [9.472, 4.523, 22.553], [2.442, 0.278, 18.75], [4.22, 6.619, 15.156], [9.399, 2.72, 15.362], [0.575, 6.712, 18.434], [5.973, 1.711, 22.493], [7.722, 4.211, 20.736], [5.969, 6.962, 22.501], [9.632, 9.321, 14.712], [4.593, 0.073, 14.186], [0.731, 1.214, 14.653], [2.539, 8.12, 18.869], [3.089, 4.437, 12.603], [4.175, 1.374, 15.292], [0.863, 7.083, 14.64], [2.803, 9.961, 12.368], [7.653, 5.734, 14.707], [8.126, 0.44, 16.32]]}, "structure_after_r2SCAN": {"cell_angstrom": [10.5, 10.5, 28.0], "elements": "Si Si O O O Si O Si Si O O Si O O Si O O O O O O Si O O Si Si Si Si O O O Si O O O O Si O Si O O O O O Si O O O Si O O Si O Si O O Si O O O Si O Si O O O O O Si O Si O Hf O Hf O O O O O O O O O Hf Hf Hf Hf O O O O O O O Hf Hf Hf O O O O O Hf Hf O O O O Hf O Hf O O O Hf O Hf Hf O Hf O O Hf O O O O Hf Hf Hf O Hf O O O O O Hf O Hf O O O O O Sr O O Ge Sr O Ge O", "tags": "1101001110111000010010110100001001100010000000110111110001011111001110111111111111212121212221121122212222212222121221221212122121211121211112221111111111", "positions_angstrom": [[9.868, 6.524, 12.028], [5.707, 7.516, 9.746], [6.332, 1.3, 5.44], [5.293, 3.063, 13.382], [5.314, 8.679, 8.648], [4.929, 1.329, 6.294], [3.72, 2.144, 11.521], [8.582, 3.74, 10.759], [3.68, 9.813, 13.656], [9.841, 3.925, 7.167], [6.348, 0.788, 18.244], [8.478, 2.236, 15.32], [1.2, 3.256, 11.733], [1.359, 10.039, 5.687], [8.41, 9.022, 7.634], [3.289, 8.158, 5.867], [5.456, 6.79, 6.663], [9.402, 2.333, 10.93], [3.045, 9.826, 7.88], [9.927, 9.384, 7.205], [4.472, 6.584, 10.26], [8.284, 3.799, 7.629], [1.62, 1.024, 10.375], [0.098, 0.481, 12.387], [10.483, 0.13, 6.332], [9.923, 9.601, 12.798], [7.74, 1.018, 6.214], [6.879, 6.454, 7.358], [4.402, 2.863, 6.374], [0.426, 1.409, 7.202], [2.578, 9.84, 14.832], [3.821, 6.833, 6.646], [3.861, 0.31, 5.604], [7.556, 2.093, 14.001], [9.366, 4.952, 11.466], [8.003, 7.577, 7.029], [0.567, 2.962, 7.593], [3.082, 6.84, 8.124], [0.505, 2.201, 10.646], [7.867, 2.301, 7.201], [8.279, 9.181, 9.226], [9.19, 0.723, 5.461], [6.716, 6.516, 8.977], [3.444, 5.372, 6.02], [4.472, 10.071, 8.653], [1.948, 3.514, 7.019], [3.238, 3.417, 18.456], [4.141, 10.511, 10.148], [2.856, 9.693, 6.249], [9.298, 6.448, 13.654], [7.21, 3.491, 11.646], [3.425, 5.79, 9.296], [6.503, 8.218, 10.951], [6.887, 3.331, 13.187], [8.104, 3.951, 9.221], [0.556, 2.949, 9.211], [3.469, 4.04, 6.969], [10.608, 8.146, 12.387], [7.447, 10.14, 6.996], [6.365, 8.436, 18.632], [3.774, 3.11, 12.782], [4.068, 8.259, 13.484], [1.818, 4.764, 11.626], [0.935, 5.899, 12.34], [3.98, 4.497, 8.474], [5.157, 0.792, 7.827], [2.148, 5.306, 10.146], [8.465, 9.531, 12.008], [3.043, 0.737, 11.058], [7.414, 4.981, 6.933], [8.092, 8.587, 10.75], [8.936, 7.213, 10.858], [6.438, 4.514, 17.038], [7.098, 4.614, 14.134], [8.05, 1.664, 18.241], [2.834, 6.09, 18.209], [1.11, 8.44, 16.667], [9.79, 5.945, 18.302], [1.094, 0.497, 16.607], [0.981, 5.744, 16.475], [4.837, 5.685, 16.668], [9.85, 3.22, 18.517], [2.902, 10.245, 22.283], [6.574, 5.973, 18.358], [2.9, 3.561, 20.757], [2.819, 4.748, 16.75], [6.399, 8.81, 20.763], [9.838, 9.676, 16.6], [4.65, 7.406, 20.277], [6.318, 3.325, 18.624], [9.901, 10.241, 22.288], [8.15, 9.928, 20.47], [2.899, 2.184, 22.23], [9.908, 8.515, 18.624], [3.089, 5.739, 14.93], [4.652, 0.895, 21.855], [2.764, 9.785, 16.941], [10.035, 4.408, 16.875], [2.9, 7.435, 22.233], [1.15, 9.928, 20.467], [1.153, 7.407, 20.276], [5.008, 3.042, 16.208], [1.15, 4.678, 20.465], [6.4, 3.561, 20.758], [8.151, 0.894, 21.856], [2.898, 4.993, 22.284], [8.148, 7.408, 20.277], [4.148, 0.763, 16.44], [4.649, 2.157, 20.274], [8.151, 6.144, 21.856], [1.153, 2.156, 20.272], [9.9, 3.56, 20.757], [7.825, 3.028, 16.617], [6.402, 4.989, 22.286], [9.778, 0.617, 18.338], [4.65, 6.145, 21.858], [8.152, 2.156, 20.273], [8.149, 7.304, 18.158], [1.151, 6.144, 21.855], [9.901, 7.431, 22.23], [1.048, 1.768, 18.177], [4.651, 4.679, 20.469], [4.253, 8.253, 16.432], [9.9, 8.81, 20.761], [8.23, 5.578, 16.262], [4.653, 9.931, 20.466], [9.9, 2.18, 22.226], [8.438, 8.303, 16.494], [2.901, 8.811, 20.76], [4.607, 1.856, 18.19], [1.151, 0.895, 21.853], [6.543, 7.143, 14.594], [4.749, 7.257, 18.203], [1.305, 3.262, 16.779], [6.4, 10.239, 22.292], [3.118, 2.502, 14.183], [9.901, 4.991, 22.284], [2.828, 0.757, 18.495], [4.604, 7.016, 14.915], [9.769, 3.164, 15.095], [1.011, 7.11, 18.182], [6.401, 2.179, 22.225], [8.151, 4.679, 20.467], [6.398, 7.43, 22.232], [10.032, 9.56, 14.481], [4.914, 0.382, 13.95], [0.949, 1.397, 14.307], [2.966, 8.566, 18.631], [3.253, 4.579, 12.414], [4.54, 1.739, 15.032], [1.24, 7.423, 14.392], [2.868, 10.325, 12.364], [7.902, 6.126, 14.586], [8.653, 0.834, 16.078]]}, "run_times": ["melt and quench of 2 cells with the learned potential PET-MAD, 64 runs (154 atoms): 1,842 to 5,367 s each on 4 vCPUs (AMD EPYC, Intel Xeon).", "r²SCAN relaxation, 128 runs (154 atoms): 109 to 813 s each on 16 vCPUs (AMD EPYC, Intel Xeon).", "HSE06 single point, 4 runs (154 atoms): 447 to 645 s each on 16 vCPUs (AMD EPYC)."]}